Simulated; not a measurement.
{"formula": "Pt5Se4", "space_group": "P2_1/c", "property": "plasma frequency and Fermi velocity", "method": {"name": "r²SCAN", "program": "The DFT code and BoltzTraP2 26.3.1", "known_error": "In our tests on 28 metals, its plasma frequencies missed the measured ones by 13% in the median and were mostly too high, most of all in the magnets Fe and FeSn, at 1.7 and 2.6 times the measured."}, "notes": ["BoltzTraP2 interpolated the bands from 1268 irreducible k-points. The sums over the Fermi surface are at 300 K, without spin–orbit coupling. The plasma frequency is Drude's, unscreened. All electrons are taken to have one mean free path λ, which isn't calculated. Correlations that make electrons heavier are left out."], "values": {"plasma_frequency_eV": 3.24, "rms_fermi_velocity_1e5_m_per_s": 4.84, "resistivity_times_mean_free_path_1e-16_ohm_m2": 24.8, "lowest_plasma_frequency_eV": 2.8, "highest_plasma_frequency_eV": 3.48, "resistivity_times_mean_free_path_along_best_axis_1e-16_ohm_m2": 22.4, "resistivity_times_mean_free_path_along_worst_axis_1e-16_ohm_m2": 28.9}, "structure": {"cell": {"a": 6.622, "b": 4.647, "c": 11.211, "beta": 101.6}, "sites": [["Pt", "2a", 0, 0, 0], ["Pt", "4e", 0.2231, 0.1616, 0.673], ["Pt", "4e", 0.3315, 0.6684, 0.0023], ["Se", "4e", 0.0886, 0.1351, 0.3622], ["Se", "4e", 0.4861, 0.5399, 0.3559]], "relaxed_in": "r²SCAN", "starting_structure": "a measured one from the Crystallography Open Database"}, "ground_state": {"method": "r²SCAN", "program": "dft", "energy_above_hull_meV_per_atom": 0, "magnetic_order": "none"}, "notes_on_the_results": {"notes": ["The plasma frequency is 3.48 eV at 3° from a, 3.40 along b and 2.80 at 3° from the normal to the ab plane, with a root mean square of 3.24.", "The resistivity times λ is 22.4 × 10⁻¹⁶ Ω m² along b, 24.0 at 4° from the normal to the bc plane and 28.9 at 4° from c, with a harmonic mean of 24.8."]}, "run_times": {"this_property": ["r²SCAN single point with band energies, 8 runs (18 atoms, 144 k-points): from 17 s (bands at 68 k-points) to 94 s (bands at 634 k-points) on 16 vCPUs (AMD EPYC), summing to 7.2 min.", "BoltzTraP2, band interpolation and Boltzmann transport, 4 runs (18 atoms): from 2 s (4 bands, 68 irreducible k-points) to 7 s (5 bands, 1,268 irreducible k-points) on 4 vCPUs (Intel Xeon), summing to 16 s.", "Together these used 1.9 vCPU-hours."]}}